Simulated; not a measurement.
{"formula": "AgInO2", "space_group": "R-3m", "property": "point defect", "of": {"defect": "interstitial H"}, "method": {"name": "HSE06 supercell at one k-point, with the atoms held where r²SCAN left them after a search in PBEsol, and corrected for its size", "program": "VASP 6.6.1, with our DFT code for the band gap and the permittivities, and pydefect 0.10.1 for the correction", "known_error": "Hydrogen's levels were 0.09 eV from measured ones on average in eight semiconductors."}, "notes": ["Charges from +1 to −1 were calculated, in a supercell of 64 atoms whose images lie 9.9 Å apart. There, at one k-point, VASP relaxed twelve defect structures with PBEsol, and then, with r²SCAN, the best at each charge that the defect held. A relaxation stops, often at its first step in the second functional, once it is predicted to gain under 4 meV more in the first or 8 meV in the second, and that gain is counted. One that runs out of steps may have up to 50 meV left. The size correction (after Kumagai and Oba) uses a static permittivity of 7.4 to 9.0 by axis.", "Only a few of its possible places were calculated, so a lower one may have been missed. Only the nearest neighbours are listed, so longer bonds may be left out.", "A shallow level's depth isn't the hybrid's own, since the model takes its mass and permittivity from the study in r²SCAN.", "The remaining notes are on the crystal's structure and ground state.", "r²SCAN puts Cu's and Ag's filled d levels too high, so such a compound's gap is typically 0.8 to 1.5 eV too narrow, and can close."], "caution": "Some of these results are doubtful; see the notes after them.", "structure": {"cell": {"a": 3.284, "c": 18.951}, "sites": [["Ag", "3a", 0, 0, 0], ["In", "3b", 0, 0, 0.5], ["O", "6c", 0, 0, 0.11]], "relaxed_in": "r²SCAN", "starting_structure": "a measured one from the Crystallography Open Database"}, "values": {"host_band_gap_eV": 1.62, "stable_charges": [1, 0], "transition_levels": [{"charges": "+1/0", "above_valence_band_eV": 1.56, "below_conduction_band_eV": 0.06, "kind": "shallow donor"}]}, "ground_state": {"method": "r²SCAN", "program": "our DFT code", "energy_above_hull_meV_per_atom": 0, "magnetic_order": "none"}, "notes_on_the_results": {"notes": ["VASP then ran HSE06 on two of the defect's structures and on the perfect cell, with the atoms held. Those are the states that were stable in r²SCAN or might become so, and the hybrid hasn't tested any other charge. The valence-band top is the perfect cell's highest level, moved by r²SCAN's step from its k-point to the true top, and the gap of 1.6 eV is HSE06's by our DFT code.", "As the Fermi level rises through the gap, the defect's charge goes from +1 to 0. (+1/0) is shallow: no deeper state of its electron was found, and a hydrogen-like model with a calculated band mass of 0.32 free-electron masses binds it by roughly 0.062 eV. No negative state was found to be stable in the gap.", "Counting from the valence-band top, the study from r²SCAN's energies, in the same gap, has (+1/0) shallow, about 0.062 eV from its own band's edge by a hydrogen-like model.", "At a charge of +1, it has 1 O at 0.99 Å.", "In HSE06 some of the charge is in a band at a charge of 0, so that state is left out.", "These further numbers aren't settled. A state at a charge of 0 isn't counted, since some of the charge is in a band. If it is counted, then by HSE06's own states, at +1 and 0, (+1/0) lies 0.34 eV inside the conduction band. The energy of so spread an electron depends on the cell. At its one k-point, the perfect crystal's lowest empty level lies 0.73 eV above the conduction-band bottom, and the electron gains up to 0.14 eV by exchange with itself."]}, "run_times": {"this_property": ["Our DFT code, r²SCAN single point (4 atoms, 196 k-points): 3 s on 4 vCPUs (AMD EPYC).", "Our DFT code, HSE06 single point with band energies (4 atoms, 256 k-points, bands at 3 k-points): 82 s on 16 vCPUs (Intel Xeon).", "Our DFT code, r²SCAN single point with band energies (4 atoms, 432 k-points, bands at 4 k-points): 4 s on 4 vCPUs (Intel Xeon).", "Our DFT code, r²SCAN DFPT Γ-point phonons, permittivity and Born charges with their ground state (4 atoms, 256 k-points, 256-point k-mesh for the field's response in a reduced basis): 5.4 min on 4 vCPUs (Intel Xeon).", "pydefect, finite-size charge corrections, 13 runs: 2 to 3 s each on 4 vCPUs (AMD EPYC), summing to 29 s.", "Its runs, timed or not, include those on the perfect crystal, and the semilocal search for the defect's structures."]}}